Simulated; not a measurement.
{"formula": "NaLiTlSb", "space_group": "F-43m", "property": "spin–orbit splittings at the band edges", "method": {"name": "r²SCAN with spin–orbit coupling", "program": "dft", "known_error": "In our tests on 11 semiconductors with no atom heavier than tellurium, r²SCAN's split-off energies were typically 5% under the measured ones (in Carrier and Wei, arXiv:cond-mat/0403409), while its gaps are usually too narrow, and its spin splittings have had only one test against measurement (Sakano et al., arXiv:1205.3005)."}, "notes": ["The bands, and so the gap, were made self-consistent with spin–orbit coupling, with no atom moved.", "Coordinates of k are in the reciprocal axes of the conventional cell.", "The remaining notes are on the crystal's structure and ground state.", "The ground state's two gaps alone don't show whether spin–orbit coupling has inverted the bands.", "With spin–orbit coupling a gap in r²SCAN is usually too narrow, unless the bands are inverted, so it needn't be nearer the real one than the gap without."], "caution": "Some of these results are doubtful; see the notes after them.", "values": {"r²SCAN_gap_without_the_coupling_eV": 0.7, "r²SCAN_gap_with_the_coupling_eV": 0.21, "valence_top_at": "near k = (0.51, 0.5, 0.49)", "conduction_bottom_at": "near k = (0.51, 0.5, 0.49)", "valence_spin_splitting_meV": 29, "valence_spin_splitting_coefficient_α_eV_Å": 1.6, "conduction_spin_splitting_meV": 41, "conduction_spin_splitting_coefficient_α_eV_Å": 2.1}, "structure": {"cell": {"a": 7.31}, "sites": [["Na", "4a", 0, 0, 0], ["Li", "4b", 0.5, 0.5, 0.5], ["Tl", "4c", 0.25, 0.25, 0.25], ["Sb", "4d", 0.75, 0.75, 0.75]], "relaxed_in": "r²SCAN", "starting_structure": "a calculated one from the Alexandria database"}, "ground_state": {"method": "r²SCAN", "program": "dft", "energy_above_hull_meV_per_atom": 41, "magnetic_order": "none"}, "notes_on_the_results": {"notes": ["In so narrow a gap the coupling may have inverted the bands, which this calculation doesn't check.", "Without the coupling, the valence edge at L has three levels within 604 meV. With it, the second pair of levels there lies 512 meV lower than the first, and the third 886 meV lower. The closest fit to one threefold level has a split-off energy of 474 meV. That doesn't count as a value, since levels so far apart may be unrelated, and fit by chance.", "Without the coupling, the conduction edge at L has three levels within 451 meV. With it, the second pair of levels there lies 836 meV higher than the first, and the third 1.18 eV higher. The closest fit to one threefold level has a split-off energy of 930 meV. That doesn't count as a value, since levels so far apart may be unrelated, and fit by chance.", "Spins at the valence edge: the band's two branches lie 29 meV apart. The edge lies 0.010 Å⁻¹ from L, where time reversal makes them meet, and 7.5 meV higher than the band there. Near L they part by 2αk, with a linear coefficient α of 1.55 eV Å across [1 1 1] and next to nothing along it. The spins circle round the point at right angles to k, in Rashba's pattern. Their component along any one axis makes up at most 50% of their squared length, with each direction of k weighted by its splitting squared. The points that are equivalent to it, or nearly, have other axes, and over them all the share is 33%. Rashba's pattern makes up 100% of the spins' squared length, with the same weights.", "Spins at the conduction edge: the band's two branches lie 41 meV apart. The edge lies 0.010 Å⁻¹ from L, where time reversal makes them meet, and 12 meV lower than the band there. Near L they part by 2αk, with a linear coefficient α of 2.15 eV Å across [1 1 1] and next to nothing along it. The spins circle round the point at right angles to k, in Rashba's pattern. Their component along any one axis makes up at most 50% of their squared length, with each direction of k weighted by its splitting squared. The points that are equivalent to it, or nearly, have other axes, and over them all the share is 33%. Rashba's pattern makes up 100% of the spins' squared length, with the same weights.", "The remaining notes are on the crystal's structure and ground state.", "Without spin–orbit coupling, a narrow gap in r²SCAN of a compound of Sb, Te, Hg or Tl can be too wide as well as too narrow."]}, "run_times": {"this_property": ["r²SCAN+SOC single point with band energies (4 atoms, 6×6×6 k-mesh, with a search for the band edges over many further k-points): 6 s on 16 vCPUs (Intel Xeon)."]}}